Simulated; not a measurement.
{"material": "amorphous Ta₀.₉Hf₀.₁O₂.₄₅ on monolayer MoS₂", "family": "amorphous insulators on monolayer channels", "design": {"channel": "MoS2", "host": "Ta", "guest": "Hf", "share": 0.1, "nitrogen": 0}, "what": "one periodic stack of amorphous Ta₀.₉Hf₀.₁O₂.₄₅ and monolayer MoS₂, with two interfaces", "formula": "Hf3Mo12Ta28H8O80S24", "method": "A stack is periodic, with one perfect trigonal prismatic sheet of 12 formula units between the two faces of a film of the insulator. The film was melted and quenched alone by the learned potential PET-MAD, with every mass set to 25 u, and four hydrogens on each face, which extra anions balance (two H₂O in an oxide). Restraints kept it within 21 Å, the anions apart, and each hydrogen on an anion near its face. That potential, with D3's dispersion, laid the sheet on the film and set the stack's height. Then r²SCAN+rVV10 relaxed its atoms for up to about eight steps at Γ, and r²SCAN at one other k-point lined up the sheet and the film's middle by the potentials at their atoms. The insulator's edges are medians over 6 cells of the glass alone, which PET-MAD quenched and r²SCAN relaxed. They are from PBE0 with 1/ε∞ of exact exchange, in one snapshot of PET-MAD's zero-point and 300 K vibrations. The sheet is cut from the 2H crystal, as r²SCAN+rVV10 relaxes that. Its edges are the free sheet's in HSE06, each moved as spin–orbit coupling moves r²SCAN's. The code is our DFT code, but for the crystal, the spin–orbit shifts and the glass's ε∞, which are VASP's.", "check_against_measurements": {"summary": "This method failed its check, against 20 barriers for holes by photoemission on MoS₂ and WS₂ of one or more layers. A change of insulator was 1.31 eV off (root mean square), where 0.5 was allowed and predicting no change gives 1.28. The values were 1.0 eV off, and the worst, one each of TiO₂ and ZnO, 2.5 eV. Three changes of channel on silica were 0.95 eV off, against 0.57. Six conduction edges by internal photoemission were from 0.4 eV too low to 1.4 eV too high. These figures are from before hydrogen was tethered to the anions in the melt. The channel's gap, which the barrier for electrons subtracts, is unchecked, as are the density, the permittivity and the bonds.", "properties": {}}, "caveats": ["The barriers rest on the dipoles of the film's faces, which the potential and the assumed amount of hydrogen set, and the standard errors leave that out. The potential feels no long-range field, and nothing keeps a film unpolarised. So a stack's barriers are for the film's middle, between faces whose own can differ by 2 eV. An insulator that is grown on a sheet may meet it quite differently, and its screening of the sheet's gap isn't included.", "A stack has a gap if r²SCAN gives it over 0.3 eV at its one k-point. The others are averaged in, and the mean is unsound if they are the majority.", "By our own rule, a cell is partly crystallised if its cations' strongest Bragg peak is over half a perfect crystal's. Glassy ones have 0.15 to 0.4 of it, and some lie between.", "The hybrid's gaps of these glasses can miss those of real films by about 2 eV either way. Silica's is 9.9 eV against a measured 8.9 (Afanas'ev and Stesmans, 2000).", "The quick quench leaves defects in some films, such as molecules of water, or silicon with under four anions."], "this_stack": {"electron_barrier_ev": 1.491, "hole_barrier_ev": 2.041, "r2scan_gap_at_one_k_point_ev": 2.126}, "mean_of_all_stacks": {"electron_barrier_ev": 1.193, "hole_barrier_ev": 2.344, "percent_with_a_gap": 100.0}, "partly_crystallised": false, "strongest_bragg_peak_of_the_cations": 0.289, "closest_pair_across_without_hydrogen": {"atoms": "S–O", "angstrom": 2.95}, "hydrogens_on_no_anion": 0, "oxygens_with_two_or_more_hydrogens": 1, "quench_ps": 13.8, "structure_from_learned_potential": {"lattice_angstrom": [[11.0, 0.0, 0.0], [-5.5, 9.526, 0.0], [0.0, 0.0, 27.706]], "sites_fractional": [["Mo", 0.1733, 0.6949, 0.0581], ["S", 0.8389, 0.3594, 0.0025], ["S", 0.8386, 0.3602, 0.1149], ["Mo", 0.3402, 0.0268, 0.0587], ["S", 0.0057, 0.694, 0.0023], ["S", 0.0065, 0.6933, 0.1146], ["Mo", 0.1733, 0.194, 0.0587], ["S", 0.8389, 0.8605, 0.0039], ["S", 0.8398, 0.8602, 0.1153], ["Mo", 0.3403, 0.5271, 0.0581], ["S", 0.0056, 0.1945, 0.0035], ["S", 0.0073, 0.1951, 0.1153], ["Mo", 0.5059, 0.8603, 0.0589], ["S", 0.1722, 0.5264, 0.0025], ["S", 0.173, 0.5282, 0.1133], ["Mo", 0.5065, 0.3598, 0.0584], ["S", 0.1731, 0.0268, 0.0027], ["S", 0.1738, 0.0272, 0.1149], ["Mo", 0.6723, 0.6929, 0.0593], ["S", 0.3396, 0.3595, 0.0022], ["S", 0.3414, 0.362, 0.1142], ["Mo", 0.8393, 0.0274, 0.0595], ["S", 0.5075, 0.6947, 0.0026], ["S", 0.5052, 0.6936, 0.115], ["Mo", 0.6723, 0.1934, 0.0588], ["S", 0.3406, 0.8612, 0.0024], ["S", 0.3392, 0.8603, 0.1146], ["Mo", 0.8392, 0.5263, 0.0585], ["S", 0.5063, 0.1931, 0.0024], ["S", 0.506, 0.1939, 0.1147], ["Mo", 0.0066, 0.8601, 0.0589], ["S", 0.6727, 0.5273, 0.0025], ["S", 0.6724, 0.5257, 0.1149], ["Mo", 0.0049, 0.36, 0.0589], ["S", 0.6733, 0.027, 0.003], ["S", 0.6716, 0.0272, 0.1152], ["O", 0.7821, 0.8285, 0.5983], ["O", 0.7223, 0.1199, 0.5026], ["O", 0.1434, 0.1524, 0.3956], ["O", 0.757, 0.8611, 0.8001], ["O", 0.3798, 0.7731, 0.3919], ["O", 0.7301, 0.5918, 0.7925], ["O", 0.5184, 0.2354, 0.4947], ["O", 0.4871, 0.799, 0.798], ["O", 0.0369, 0.6551, 0.4917], ["O", 0.857, 0.7577, 0.5098], ["O", 0.2021, 0.1263, 0.6012], ["O", 0.6127, 0.5158, 0.5105], ["Ta", 0.3487, 0.2145, 0.6437], ["O", 0.7644, 0.5264, 0.5894], ["O", 0.5361, 0.6402, 0.7404], ["O", 0.4737, 0.3267, 0.5928], ["O", 0.6074, 0.953, 0.5864], ["Ta", 0.6988, 0.6625, 0.463], ["Ta", 0.7436, 0.452, 0.3605], ["O", 0.8502, 0.0726, 0.3502], ["O", 0.5909, 0.2928, 0.7629], ["Ta", 0.1264, 0.3125, 0.4366], ["O", 0.4477, 0.1176, 0.6539], ["Ta", 0.4157, 0.9537, 0.3684], ["O", 0.1033, 0.0249, 0.5144], ["O", 0.7662, 0.8947, 0.6997], ["Ta", 0.6453, 0.9705, 0.8142], ["Ta", 0.6318, 0.6378, 0.283], ["O", 0.2489, 0.5302, 0.6727], ["Hf", 0.4256, 0.6278, 0.3837], ["O", 0.2696, 0.1081, 0.7898], ["Ta", 0.4509, 0.9651, 0.685], ["Ta", 0.6493, 0.2054, 0.4619], ["O", 0.2575, 0.5337, 0.2202], ["Ta", 0.4593, 0.1486, 0.797], ["Ta", 0.8468, 0.1146, 0.7038], ["Ta", 0.116, 0.7281, 0.6196], ["Ta", 0.434, 0.5746, 0.6825], ["O", 0.5323, 0.0504, 0.4246], ["O", 0.3533, 0.0986, 0.3719], ["O", 0.7458, 0.3252, 0.4095], ["Ta", 0.2554, 0.4212, 0.2711], ["O", 0.4136, 0.9906, 0.7465], ["Ta", 0.8765, 0.9353, 0.8733], ["O", 0.945, 0.6033, 0.3655], ["Ta", 0.1039, 0.0293, 0.7495], ["O", 0.7845, 0.3893, 0.5059], ["O", 0.5105, 0.2804, 0.8497], ["O", 0.2794, 0.2687, 0.3056], ["O", 0.2129, 0.082, 0.6947], ["O", 0.9533, 0.1415, 0.4442], ["O", 0.5343, 0.003, 0.3212], ["Ta", 0.7832, 0.6733, 0.6273], ["O", 0.1553, 0.3372, 0.598], ["Ta", 0.0597, 0.7953, 0.3717], ["O", 0.4695, 0.4972, 0.2575], ["O", 0.1321, 0.5865, 0.5791], ["O", 0.3024, 0.5387, 0.3224], ["O", 0.958, 0.3014, 0.6844], ["O", 0.1429, 0.8336, 0.5614], ["O", 0.0532, 0.3645, 0.3812], ["O", 0.5367, 0.6625, 0.445], ["O", 0.9183, 0.3397, 0.585], ["O", 0.0099, 0.1249, 0.7361], ["O", 0.7442, 0.5693, 0.3032], ["O", 0.7271, 0.7775, 0.2356], ["O", 0.9622, 0.84, 0.7462], ["O", 0.7945, 0.35, 0.3179], ["O", 0.653, 0.2251, 0.5795], ["O", 0.7327, 0.9888, 0.8745], ["O", 0.5379, 0.0528, 0.8323], ["Ta", 0.9341, 0.0104, 0.3944], ["O", 0.3207, 0.4095, 0.4047], ["O", 0.8177, 0.7582, 0.8948], ["O", 0.0202, 0.5635, 0.658], ["O", 0.8247, 0.3663, 0.8218], ["O", 0.7428, 0.6277, 0.6925], ["Ta", 0.7641, 0.1411, 0.5702], ["O", 0.5688, 0.6496, 0.6324], ["Ta", 0.7546, 0.7361, 0.7506], ["O", 0.7616, 0.0985, 0.7669], ["O", 0.0818, 0.427, 0.4745], ["O", 0.9324, 0.1315, 0.5458], ["Hf", 0.9908, 0.4811, 0.5218], ["O", 0.9909, 0.0444, 0.9182], ["O", 0.5394, 0.3774, 0.3606], ["Ta", 0.0483, 0.8331, 0.5034], ["O", 0.2155, 0.2978, 0.4968], ["O", 0.8356, 0.0748, 0.6327], ["Ta", 0.621, 0.3713, 0.5475], ["O", 0.3927, 0.3844, 0.6791], ["Ta", 0.6641, 0.8757, 0.6363], ["O", 0.2115, 0.2477, 0.2156], ["O", 0.4819, 0.7946, 0.6727], ["O", 0.2204, 0.8423, 0.3387], ["O", 0.2718, 0.8358, 0.6563], ["O", 0.5887, 0.7026, 0.3383], ["Ta", 0.0726, 0.4278, 0.6334], ["O", 0.8119, 0.8528, 0.4286], ["Ta", 0.6935, 0.4291, 0.8302], ["O", 0.0548, 0.3149, 0.2787], ["O", 0.0336, 0.0142, 0.8249], ["O", 0.7362, 0.5715, 0.4159], ["Hf", 0.9197, 0.2727, 0.3304], ["O", 0.7494, 0.511, 0.8873], ["Ta", 0.1185, 0.1837, 0.5492], ["Ta", 0.3389, 0.2574, 0.3661], ["O", 0.9815, 0.8989, 0.348], ["O", 0.6481, 0.0542, 0.6831], ["O", 0.1026, 0.8662, 0.4345], ["O", 0.9766, 0.776, 0.6364], ["H", 0.234, 0.5372, 0.1869], ["H", 0.6952, 0.8081, 0.2083], ["H", 0.1875, 0.1644, 0.2342], ["H", 0.1374, 0.2228, 0.1921], ["H", 0.8949, 0.3853, 0.8458], ["H", 0.119, 0.0729, 0.8426], ["H", 0.7895, 0.6528, 0.8947], ["H", 0.492, 0.7247, 0.7799]]}, "structure_after_r2scan": {"lattice_angstrom": [[11.0, 0.0, 0.0], [-5.5, 9.526, 0.0], [0.0, 0.0, 27.706]], "sites_fractional": [["Mo", 0.1686, 0.7378, 0.0572], ["S", 0.8354, 0.4034, 0.001], ["S", 0.8351, 0.4037, 0.1138], ["Mo", 0.3359, 0.0705, 0.0575], ["S", 0.0017, 0.7372, 0.0007], ["S", 0.0019, 0.737, 0.1136], ["Mo", 0.1689, 0.2368, 0.0571], ["S", 0.8332, 0.9027, 0.0021], ["S", 0.8352, 0.9033, 0.1143], ["Mo", 0.3357, 0.5705, 0.057], ["S", 0.0013, 0.2367, 0.0013], ["S", 0.0032, 0.2372, 0.1141], ["Mo", 0.5022, 0.9036, 0.0575], ["S", 0.1679, 0.57, 0.001], ["S", 0.169, 0.5712, 0.1131], ["Mo", 0.5023, 0.4035, 0.0573], ["S", 0.1692, 0.0699, 0.001], ["S", 0.1685, 0.0695, 0.1134], ["Mo", 0.6679, 0.7362, 0.0581], ["S", 0.3356, 0.4034, 0.0006], ["S", 0.3361, 0.4046, 0.1131], ["Mo", 0.8352, 0.0703, 0.0579], ["S", 0.5029, 0.7373, 0.001], ["S", 0.501, 0.7364, 0.1141], ["Mo", 0.6687, 0.237, 0.0575], ["S", 0.3359, 0.9041, 0.0009], ["S", 0.3354, 0.9037, 0.1137], ["Mo", 0.8354, 0.5704, 0.0573], ["S", 0.5024, 0.237, 0.0009], ["S", 0.5022, 0.2372, 0.1138], ["Mo", 0.0016, 0.9032, 0.0573], ["S", 0.6686, 0.5708, 0.0012], ["S", 0.6686, 0.5692, 0.1141], ["Mo", 0.0016, 0.4032, 0.0577], ["S", 0.6692, 0.0704, 0.0012], ["S", 0.6682, 0.0703, 0.114], ["O", 0.784, 0.8161, 0.5997], ["O", 0.7185, 0.0998, 0.503], ["O", 0.1442, 0.1372, 0.3953], ["O", 0.7565, 0.847, 0.8006], ["O", 0.3827, 0.7592, 0.3929], ["O", 0.7346, 0.5783, 0.7925], ["O", 0.518, 0.2204, 0.4947], ["O", 0.4846, 0.785, 0.7965], ["O", 0.0281, 0.6343, 0.4916], ["O", 0.8577, 0.7421, 0.5111], ["O", 0.2011, 0.1083, 0.6016], ["O", 0.6133, 0.5004, 0.5113], ["Ta", 0.3483, 0.2005, 0.6441], ["O", 0.7643, 0.5091, 0.5894], ["O", 0.5403, 0.6255, 0.7408], ["O", 0.4711, 0.3099, 0.592], ["O", 0.6073, 0.937, 0.5875], ["Ta", 0.6995, 0.6458, 0.4636], ["Ta", 0.7442, 0.436, 0.3604], ["O", 0.8478, 0.0545, 0.351], ["O", 0.598, 0.278, 0.7649], ["Ta", 0.1264, 0.2955, 0.4368], ["O", 0.4513, 0.108, 0.6555], ["Ta", 0.4159, 0.9383, 0.3684], ["O", 0.0988, 0.0066, 0.515], ["O", 0.7678, 0.8833, 0.7006], ["Ta", 0.6436, 0.9545, 0.8144], ["Ta", 0.6345, 0.6276, 0.2829], ["O", 0.2492, 0.5134, 0.6722], ["Hf", 0.4259, 0.6126, 0.3839], ["O", 0.2718, 0.098, 0.7903], ["Ta", 0.4503, 0.9522, 0.6857], ["Ta", 0.6494, 0.1896, 0.4624], ["O", 0.2431, 0.5165, 0.2205], ["Ta", 0.4616, 0.1367, 0.7983], ["Ta", 0.8466, 0.1001, 0.7048], ["Ta", 0.1199, 0.7148, 0.6178], ["Ta", 0.4359, 0.5622, 0.6828], ["O", 0.5267, 0.0354, 0.4254], ["O", 0.3493, 0.0801, 0.3688], ["O", 0.7465, 0.3072, 0.4094], ["Ta", 0.2558, 0.4107, 0.2708], ["O", 0.4105, 0.9768, 0.7469], ["Ta", 0.8813, 0.9322, 0.8744], ["O", 0.9434, 0.588, 0.3657], ["Ta", 0.1051, 0.0167, 0.7502], ["O", 0.7839, 0.3698, 0.5061], ["O", 0.5104, 0.2689, 0.8508], ["O", 0.2852, 0.2616, 0.305], ["O", 0.2141, 0.0705, 0.6951], ["O", 0.9548, 0.1236, 0.4449], ["O", 0.5377, 0.9878, 0.3222], ["Ta", 0.7858, 0.659, 0.6266], ["O", 0.1552, 0.3214, 0.598], ["Ta", 0.0622, 0.7796, 0.3714], ["O", 0.4696, 0.4953, 0.2563], ["O", 0.133, 0.5697, 0.5784], ["O", 0.2999, 0.5253, 0.323], ["O", 0.957, 0.2876, 0.6845], ["O", 0.1488, 0.8185, 0.5592], ["O", 0.0488, 0.3461, 0.3821], ["O", 0.5382, 0.6467, 0.4449], ["O", 0.9173, 0.3233, 0.5857], ["O", 0.0112, 0.1124, 0.7358], ["O", 0.7382, 0.549, 0.304], ["O", 0.7423, 0.7761, 0.2401], ["O", 0.9641, 0.8275, 0.7467], ["O", 0.7951, 0.3344, 0.3178], ["O", 0.6521, 0.2087, 0.5799], ["O", 0.728, 0.9715, 0.875], ["O", 0.5361, 0.037, 0.8329], ["Ta", 0.9353, 0.994, 0.3941], ["O", 0.3195, 0.3938, 0.4045], ["O", 0.8385, 0.7626, 0.9007], ["O", 0.023, 0.5514, 0.6573], ["O", 0.8273, 0.3575, 0.8301], ["O", 0.7492, 0.6189, 0.6921], ["Ta", 0.764, 0.1252, 0.5707], ["O", 0.5701, 0.6355, 0.6325], ["Ta", 0.7561, 0.7219, 0.7513], ["O", 0.761, 0.0855, 0.7676], ["O", 0.0859, 0.4127, 0.475], ["O", 0.9331, 0.1178, 0.5462], ["Hf", 0.9908, 0.4637, 0.5217], ["O", 0.9938, 0.0569, 0.9159], ["O", 0.5391, 0.3597, 0.3623], ["Ta", 0.0488, 0.8175, 0.5026], ["O", 0.2159, 0.2794, 0.4971], ["O", 0.8344, 0.0613, 0.6335], ["Ta", 0.6195, 0.3541, 0.5478], ["O", 0.3969, 0.3718, 0.6791], ["Ta", 0.6633, 0.8605, 0.6375], ["O", 0.2228, 0.2494, 0.2131], ["O", 0.4821, 0.7776, 0.6743], ["O", 0.2215, 0.8216, 0.3385], ["O", 0.276, 0.824, 0.6544], ["O", 0.5887, 0.687, 0.3389], ["Ta", 0.0726, 0.413, 0.6339], ["O", 0.8164, 0.8351, 0.4285], ["Ta", 0.6943, 0.419, 0.8334], ["O", 0.056, 0.2974, 0.2805], ["O", 0.035, 0.0079, 0.8247], ["O", 0.7363, 0.5525, 0.4175], ["Hf", 0.9178, 0.2541, 0.3308], ["O", 0.742, 0.5095, 0.8889], ["Ta", 0.119, 0.1685, 0.5499], ["Ta", 0.3388, 0.2422, 0.3655], ["O", 0.9856, 0.885, 0.3479], ["O", 0.6468, 0.0371, 0.6837], ["O", 0.1088, 0.8507, 0.4343], ["O", 0.9799, 0.7625, 0.6341], ["H", 0.2244, 0.5417, 0.1893], ["H", 0.7307, 0.8086, 0.2092], ["H", 0.2037, 0.1606, 0.2265], ["H", 0.1503, 0.2304, 0.1896], ["H", 0.8965, 0.3819, 0.8551], ["H", 0.1211, 0.0698, 0.8417], ["H", 0.7972, 0.6554, 0.898], ["H", 0.492, 0.7105, 0.7795]]}, "definitions": "The barrier for holes is the channel's valence edge less the insulator's, and that for electrons is the insulator's conduction edge less the channel's. By our own rule, the glass's valence edge passes over one filled level for every 20 anions, which in oxides usually puts it 0.2 to 0.7 eV under the highest, and with nitrogen can put it further. Its conduction edge passes over up to as many empty levels that are spread over fewer than ten atoms.", "run_times": ["r²SCAN and HSE06 on the channel in our DFT code, 2 runs (3 to 12 atoms): 8 to 30 s each on 16 vCPUs (AMD EPYC, Intel Xeon).", "melt, quench and vibrations of the glass with PET-MAD, 6 runs (100 atoms): 1,590 to 1,985 s each on 4 vCPUs (AMD EPYC).", "r²SCAN relaxation of the glass in our DFT code, 6 runs (100 atoms): 165 to 435 s each on 16 vCPUs (AMD EPYC, Intel Xeon).", "levels of the glass in our DFT code, once with HSE06 and twice with dielectric-dependent PBE0, 6 runs (100 atoms): 236 to 501 s each on 16 vCPUs (AMD EPYC).", "melt and quench of the film with PET-MAD, 16 runs (119 atoms): 1,357 to 2,271 s each on 4 vCPUs (AMD EPYC, Intel Xeon).", "relaxation of the sheet on the film with PET-MAD and D3, 16 runs (155 atoms): 177 to 1,495 s each on 4 vCPUs (AMD EPYC, Intel Xeon).", "r²SCAN+rVV10 relaxation of the stack in our DFT code, 16 runs (155 atoms): 76 to 214 s each on 16 vCPUs (AMD EPYC, Intel Xeon)."]}